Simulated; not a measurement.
{"formula": "CaSe", "space_group": "Fm-3m", "property": "the elastic constants, and the bulk, shear and Young's moduli", "method": {"name": "small strains, starting from the crystal as relaxed in revPBE+D3", "program": "our DFT code", "run_in": "revPBE+D3", "as_run": ["Our DFT code strained the relaxed crystal, in revPBE+D3."], "in_general": "The cell is strained slightly along each independent direction, its atoms are relaxed, and the elastic constants are read from the stresses, in the ground state's own method and magnetic order. The moduli are Hill's means for a dense polycrystal at 0 K. They say how a perfect crystal gives at first, and nothing of when it yields or breaks. Our DFT code, VASP or ABINIT gives the forces and stresses, and our own scripts fit the constants to them. Outside our DFT code they also relax the atoms, and they correct VASP's stress for its cutoff."}, "notes": ["Our DFT code strained the relaxed crystal, in revPBE+D3."], "structure": {"cell": {"a": 5.848}, "sites": [["Ca", "4a", 0, 0, 0], ["Se", "4b", 0.5, 0.5, 0.5]], "relaxed_in": "revPBE+D3", "starting_structure": "a measured one from the Crystallography Open Database"}, "values": {"bulk_modulus_in_GPa": 53, "shear_modulus_in_GPa": 37, "Young's_modulus_in_GPa": 89}, "notes_on_the_results": {"notes": ["Elastic constants in GPa (atoms relaxed under strains of about 1%): C₁₁ = 130, C₁₂ = 14.6, C₄₄ = 26.9.", "A polycrystal, by Hill's mean: bulk modulus 53.0 GPa, shear modulus 36.7 GPa, Young's modulus 89.5 GPa, Poisson's ratio 0.22."]}, "run_times": {"this_calculation": ["Our DFT code, revPBE+D3 relaxation in a fixed cell for the elastic constants, 2 runs (2 atoms, 7×7×7 k-mesh, 1 step): 2 s each on 4 vCPUs (Intel Xeon)."]}}